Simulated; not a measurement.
{"formula": "Sc2MgPt9", "space_group": "P4/mmm", "property": "orbital make-up of the electronic states", "method": {"name": "r²SCAN, with Löwdin's projections of the states", "program": "our DFT code", "known_error": "In our tests on 61 crystals, our DFT code and VASP agreed within 0.05 eV on a centre and 1 point on a share nine times in ten, but another choice of orbitals often changes a share by 10 to 60% of itself, and typically moves a centre by 0.1 eV, or by 0.3 for an early metal's d and 0.7 for a metal's p."}, "notes": ["Our DFT code projects the states on free atoms' orbitals, made orthogonal by Löwdin's method, and our own script averages over energy, so counts and shares are approximate.", "A shell's centre is the mean energy of the middle 80% of its filled states, over all its element's atoms, and its marks are the means around their 10% and 90% points. Its count includes its share of the bonds, so a formally empty shell has one too.", "Energies are from the Fermi level, and states are counted down to −12 eV, or −17 for Sc 3d. A shell may have gaps between its marks, so its centre is a mean and needn't be a level. Weight in a distant band can pull a mark far out, and the centre too.", "Densities of states are of both spins, and are converged to about 5%, except beside narrow peaks and in dips. Those at the Fermi level are averaged over about 0.1 eV, so beside a steep edge they take in its tail.", "The rest of the states lies in shells that aren't named, such as most elements' outer s, or in no orbital, as between the atoms. Most metals' empty p shells aren't projected on, so their neighbours' counts and shares take in part of that weight.", "The d shell of Sc is wide enough to take in part of the neighbours' states, so its weight in the filled states and at the Fermi level can be too high.", "These states are calculated without spin–orbit coupling, which would split Pt 5d."], "structure": {"cell": {"a": 3.963, "c": 11.875}, "sites": [["Sc", "2g", 0, 0, 0.3304], ["Mg", "1a", 0, 0, 0], ["Pt", "1c", 0.5, 0.5, 0], ["Pt", "2e", 0, 0.5, 0.5], ["Pt", "2h", 0.5, 0.5, 0.3323], ["Pt", "4i", 0, 0.5, 0.1644]], "relaxed_in": "r²SCAN", "starting_structure": "a calculated one from the Alexandria database"}, "values": {"filled_shells": {"Sc 3d": {"electrons_per_atom": 1.9, "centre_eV": -3.1, "lower_mark_eV": -5.8, "upper_mark_eV": -0.5}, "Pt 5d": {"electrons_per_atom": 9.0, "centre_eV": -3.36, "lower_mark_eV": -5.6, "upper_mark_eV": -1.1}}, "states_at_the_fermi_level_per_eV_per_atom": 0.78, "mean_states_per_eV_per_atom_in_ranges_from_the_fermi_level": {"−1.5 to 0 eV": 0.78, "−0.3 to 0 eV": 0.78, "0 to 0.3 eV": 0.67, "0 to 1.5 eV": 0.23}, "shares_at_the_fermi_level_percent": {"Pt 5d": 78, "Sc 3d": 6, "the rest": 16}, "states_at_the_fermi_level_per_eV_per_atom_of_its_element": {"Sc 3d": 0.27, "Pt 5d": 0.82}}, "ground_state": {"method": "r²SCAN", "program": "our DFT code", "energy_above_hull_meV_per_atom": 2, "magnetic_order": "none"}, "notes_on_the_results": {"notes": ["Within 1.5 eV of the Fermi level the density of states, per eV and atom and averaged over about 0.1 eV, is highest (1.10) at the lower end of that range. Within 1.5 eV of the Fermi level it is lowest (0.047) at +0.90 eV."]}, "run_times": {"this_property": ["Our DFT code, r²SCAN single point with density of states (12 atoms, 243 k-points, 1,734-point k-mesh for the density of states): 20 s on 16 vCPUs (AMD EPYC)."]}}